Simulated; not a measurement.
{"formula": "Ra3MnSn2O9", "space_group": "P-3m1", "property": "electric field gradients and quadrupole couplings", "method": {"name": "r²SCAN+U (U = 1.7 eV on Mn)", "program": "dft", "known_error": "In our tests on 74 crystals, none a known magnet or with a U, 83 quadrupole couplings lay typically 10% from the measured ones, but small ones can be far off, and in four salts with nearly degenerate d orbitals Fe's Mössbauer splittings were mostly 1.6 to 3 times too large."}, "notes": ["The gradients are for atoms at rest. Vzz is the tensor's principal value of largest size. A coupling is the size of eQVzz/h, for the isotope's tabulated quadrupole moment Q (Stone, IAEA, INDC(NDS)-0833, 2021). A site's number counts its element's sites in the structure's order.", "Spin–orbit coupling is left out, which can move the gradients at and beside Sn. In our tests it moved some heavy elements' by next to nothing, and Bi's in Bi₂Se₃ by over half.", "We haven't compared a gradient at Ra1 and Ra2 with measurement, so the known error doesn't cover it.", "The gradients are those of the magnetic state, whose order, uneven filling of the orbitals or slight distortion can give a site a gradient or an asymmetry that the structure's symmetry forbids. Where it makes a site's atoms differ, the largest is given. An NQR line leaves out the hyperfine field of that order, which would split it.", "The remaining notes are on the crystal's structure and ground state.", "Nearly all the compounds of Ra from which the hull is built are copies of like elements' compounds, so a missing competing phase is likelier than usual.", "In our tests on oxides, the gap in r²SCAN with a U missed measured ones by 0.5 eV on average, and was about as often too wide as too narrow.", "r²SCAN+U can choose the wrong magnetic order, or give one to a crystal that really has none."], "caution": "The crystal's structure or ground state is in some doubt; see the notes after the results.", "values": {"sites": {"Ra1": {"Vzz_1e21_V_per_m2": -5.04, "asymmetry": 0.01}, "Ra2": {"Vzz_1e21_V_per_m2": 2.74, "asymmetry": 0.02}, "Mn": {"Vzz_1e21_V_per_m2": 0.26, "asymmetry": 0.04, "Vzz_axis": "along c", "isotope": "55Mn", "quadrupole_coupling_size_MHz": 2.09, "highest_NQR_line_MHz": 0.627}, "Sn": {"Vzz_1e21_V_per_m2": -0.26, "asymmetry": 0.05}, "O1": {"Vzz_1e21_V_per_m2": 12.5, "asymmetry": 0.0, "isotope": "17O", "quadrupole_coupling_size_MHz": 7.72, "highest_NQR_line_MHz": 2.32}, "O2": {"Vzz_1e21_V_per_m2": 13.7, "asymmetry": 0.01, "isotope": "17O", "quadrupole_coupling_size_MHz": 8.46, "highest_NQR_line_MHz": 2.54}}}, "structure": {"cell": {"a": 5.817, "c": 7.121}, "sites": [["Ra", "1a", 0, 0, 0], ["Ra", "2d", "1/3", "2/3", 0.3369], ["Mn", "1b", 0, 0, 0.5], ["Sn", "2d", "1/3", "2/3", 0.8279], ["O", "3e", 0.5, 0, 0], ["O", "6i", 0.1608, 0.8392, 0.6603]], "relaxed_in": "r²SCAN+U (U = 1.7 eV on Mn)", "starting_structure": "a guess, made by putting other elements into a structure that a learned potential had relaxed, and scaling its cell"}, "ground_state": {"method": "r²SCAN+U", "program": "dft", "energy_above_hull_meV_per_atom": 86, "magnetic_order": "antiferromagnetic", "kind_of_order_is_decided_in_this_method": false}, "notes_on_the_results": {"notes": ["By Löwdin's projections, Mn's d orbitals hold 4.95 electrons, and dxy + dx²−y² − (dxz + dyz)/2 − dz² is 0.00, with z along the axis of Vzz. These counts move charge from anions to cations, so they compare only between sites with like neighbours, and to about 0.03 electron. A positive imbalance makes Vzz more positive, but uneven p orbitals, which aren't counted, often outweigh it.", "The remaining notes are on the crystal's structure and ground state.", "The magnetic order is undecided, since the lowest states are too close to rank with confidence.", "The gap depends on the order: in r²SCAN+U and on the same k-points, another state, with a net moment of 3.0 μB per formula unit, has a gap that is 0.25 eV narrower."]}, "run_times": {"this_property": ["r²SCAN+U single point with electric field gradients (30 atoms, 144 k-points, spin-polarised): 82 s on 16 vCPUs (Intel Xeon).", "r²SCAN+U single point (30 atoms, 144 k-points, spin-polarised): 69 s on 16 vCPUs (Intel Xeon).", "Together these used 40 vCPU-minutes."]}}